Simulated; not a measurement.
{"series": "The residual resistivity of silicides with a long-range order of about 0.75", "what_changes": "the compound", "about": "These values are gathered from the members' own records, and the series may have further members that aren't given here. A pair of members is compared in the methods that have both. The methods disagree on it if two put it in opposite orders, each by more than any stated margin, and it's otherwise too close to tell if one is within that margin. Signs are counted likewise. A percentage is null where the mean size is within the margin. Agreement between methods doesn't show that they're right.", "quantities": [{"quantity": "the residual resistivity, in µΩ·cm", "methods_and_checks": ["The Kubo–Greenwood formula on plane-wave DFT in VASP, with our own extrapolation from an added scattering rate η to none, in three random supercells of about 200 sites, with their atoms at rest after relaxations by a learned potential and then PBEsol. The cells' scatter leaves a value unsure by several per cent or more, in all the methods alike, so close members' order is unsure. We didn't calculate whether a crystal would hold so much disorder. We compared about 680 of our results with about 3 defects for each 100 sites, in PBEsol, with the dilute limit by another method and program, which they needn't match exactly. In hosts with ample carriers, about 530 defects with no spin gave a median of 0.99 times that limit, with four fifths between 0.78 and 1.22 times, and all between 0.3 and 2.5. Another 70 weak scatterers, whose limit is under 5 µΩ·cm, gave 0.8 to 2.3 times, and 34 that were run with spin 0.2 to 1.9. In semimetals and other hosts with few carriers, 46 gave 0.1 to 3.3 times. That leaves out the cases that we call unresolved and ten whose guests lay in another place, and no larger amount was compared. The functionals share these errors, so their spread is no bound on them. This method narrowly passed its lab check on crystals. r²SCAN (or PBEsol, for three with moments) was off by a factor of 1.32 on average, where our limit for passing is 1.35, against the measured residual resistivities of 21 crystals with 2 to 26% of vacancies or solutes. It gave 0.6 to 1.3 times the measured value, but 3.5 times for one nitride whose perfect crystal is unstable. It put in the right order all ten pairs that differ only in amount, and whose measured values differ by over 20%. None had interstitials or exchanged atoms, and none was of NiAl, TiN, Ru, Mo, Rh or Ir."], "members": [{"member": "CaSi (CrB type), at 0.75", "note": "Above about 300 µΩ·cm, localisation and the functionals' too small gaps matter, so the true value may be far higher. The perfect crystal has few or slow carriers, which so few k-points sample poorly, so with few or weak defects the value may be off severalfold. In the relaxation up to 31% of a cell's atoms on sites moved by over 0.6 Å, so the lattice has partly rebuilt itself, and the name says only how it began. A cell changed its shape by 3%, which a film's surroundings might not allow.", "r²SCAN": 694.0, "PBEsol": 536.0, "LDA": 535.0}, {"member": "CaSi2 (space group R-3m), at 0.75", "note": "In r²SCAN the cells differ so much that the value is over 15% unsure. Above about 300 µΩ·cm, localisation and the functionals' too small gaps matter, so the true value may be far higher. The methods differ by over 30%. In the relaxation up to 24% of a cell's atoms on sites moved by over 0.6 Å, so the lattice has partly rebuilt itself, and the name says only how it began.", "r²SCAN": 775.0, "PBEsol": 548.0, "LDA": 556.0}, {"member": "Co2Si (space group Pnma), at 0.74", "PBEsol": 160.0, "r²SCAN": 148.0, "LDA": 158.0}, {"member": "CoSi (B20), at 0.75", "note": "Its moments began parallel, and its electrons' spins never flip. Unaligned moments or spin–orbit coupling could raise the value. r²SCAN tends to overestimate metals' moments. Above about 300 µΩ·cm, localisation and the functionals' too small gaps matter, so the true value may be far higher. The perfect crystal should give zero, but gives 310 µΩ·cm in PBEsol, 370 µΩ·cm in r²SCAN and 290 µΩ·cm in LDA, as the fit can take low transitions between a crystal's own bands for scattering. But these cells' spectrum in PBEsol is flat on average up to 0.3 eV, and each method's value is within 10% of what its lowest 0.05 eV gives with no fit, so the fit probably doesn't err so here. The perfect crystal has few or slow carriers, which so few k-points sample poorly, so with few or weak defects the value may be off severalfold.", "PBEsol": 258.0, "r²SCAN": 306.0, "LDA": 246.0}, {"member": "CoSi2 (fluorite), at 0.74", "note": "Its moments are collinear, in the lowest order of one or two starts, and its electrons' spins never flip. Unaligned moments or spin–orbit coupling could raise the value. r²SCAN tends to overestimate metals' moments. A relaxation stopped early, with forces of up to 0.14 eV/Å and pressures of up to 0.4 GPa.", "PBEsol": 154.0, "r²SCAN": 157.0, "LDA": 156.0}, {"member": "Cr3Si (A15), at 0.75", "note": "Its moments began parallel, and its electrons' spins never flip. Unaligned moments or spin–orbit coupling could raise the value. r²SCAN tends to overestimate metals' moments. ", "PBEsol": 99.8, "r²SCAN": 102.0, "LDA": 99.1}, {"member": "FeSi2 (α phase, with no vacancies), at 0.74", "note": "Its moments began parallel, and its electrons' spins never flip. Unaligned moments or spin–orbit coupling could raise the value. r²SCAN tends to overestimate metals' moments. Above about 300 µΩ·cm, localisation and the functionals' too small gaps matter, so the true value may be far higher. The perfect crystal should give zero, but gives 33 µΩ·cm in PBEsol and 38 µΩ·cm in LDA, as the fit can take low transitions between a crystal's own bands for scattering. This value may be too high by about as much. The perfect crystal has few or slow carriers, which so few k-points sample poorly, so with few or weak defects the value may be off severalfold. A relaxation stopped early, with forces of up to 0.15 eV/Å and pressures of up to 0.2 GPa.", "PBEsol": 339.0, "r²SCAN": 381.0, "LDA": 330.0}, {"member": "Hf2Si (CuAl2 type), at 0.74", "r²SCAN": 188.0, "PBEsol": 181.0, "LDA": 180.0}, {"member": "HfSi (FeB type), at 0.75", "note": "The perfect crystal should give zero, but gives 17 µΩ·cm in r²SCAN, 18 µΩ·cm in PBEsol and 18 µΩ·cm in LDA, as the fit can take low transitions between a crystal's own bands for scattering. But these cells' spectrum in PBEsol is flat on average up to 0.3 eV, and each method's value is within 10% of what its lowest 0.05 eV gives with no fit, so the fit probably doesn't err so here. Spin–orbit coupling, which these values lack, raised the resistivity of a lone defect of their sort by 59% in our other runs. In the relaxation up to 18% of a cell's atoms on sites moved by over 0.6 Å, so the lattice has partly rebuilt itself, and the name says only how it began. A cell changed its shape by 3%, which a film's surroundings might not allow.", "r²SCAN": 182.0, "PBEsol": 177.0, "LDA": 177.0}, {"member": "HfSi2 (C49), at 0.76", "note": "In the relaxation up to 15% of a cell's atoms on sites moved by over 0.6 Å, so the lattice has partly rebuilt itself, and the name says only how it began.", "r²SCAN": 175.0, "PBEsol": 168.0, "LDA": 169.0}, {"member": "IrSi (MnP type), at 0.76", "note": "Above about 300 µΩ·cm, localisation and the functionals' too small gaps matter, so the true value may be far higher. In our other runs, in r²SCAN and PBEsol, this crystal distorted throughout a point defect's cell, so part of the value may come from the host's own distortion. In the relaxation up to 16% of a cell's atoms on sites moved by over 0.6 Å, so the lattice has partly rebuilt itself, and the name says only how it began. A cell changed its shape by 10%, which a film's surroundings might not allow.", "r²SCAN": 354.0, "PBEsol": 329.0, "LDA": 323.0}, {"member": "LaSi2 (ThSi2 type), at 0.74", "note": "It rests on only 2 of the three cells. In the relaxation up to 26% of a cell's atoms on sites moved by over 0.6 Å, so the lattice has partly rebuilt itself, and the name says only how it began. A cell changed its shape by 5%, which a film's surroundings might not allow. A relaxation stopped early, with forces of up to 0.11 eV/Å and pressures of up to 0.1 GPa.", "r²SCAN": 134.0, "PBEsol": 125.0, "LDA": 125.0}, {"member": "LuSi (CrB type), at 0.75", "note": "In the relaxation up to 19% of a cell's atoms on sites moved by over 0.6 Å, so the lattice has partly rebuilt itself, and the name says only how it began. A cell changed its shape by 3%, which a film's surroundings might not allow. A relaxation stopped early, with forces of up to 0.62 eV/Å and pressures of up to 0.2 GPa.", "r²SCAN": 202.0, "PBEsol": 190.0, "LDA": 191.0}, {"member": "Mo3Si (A15), at 0.75", "r²SCAN": 99.6, "PBEsol": 97.8, "LDA": 97.2}, {"member": "Mo5Si3 (W5Si3 type), at 0.76", "note": "The perfect crystal should give zero, but gives 19 µΩ·cm in r²SCAN, 21 µΩ·cm in PBEsol and 21 µΩ·cm in LDA, as the fit can take low transitions between a crystal's own bands for scattering. But these cells' spectrum in PBEsol is flat on average up to 0.3 eV, and each method's value is within 10% of what its lowest 0.05 eV gives with no fit, so the fit probably doesn't err so here.", "r²SCAN": 141.0, "PBEsol": 136.0, "LDA": 134.0}, {"member": "MoSi2 (C11b), at 0.76", "note": "Above about 300 µΩ·cm, localisation and the functionals' too small gaps matter, so the true value may be far higher. The perfect crystal has few or slow carriers, which so few k-points sample poorly, so with few or weak defects the value may be off severalfold. ", "PBEsol": 399.0, "r²SCAN": 435.0, "LDA": 395.0}, {"member": "NbSi2 (C40), at 0.76", "r²SCAN": 211.0, "PBEsol": 202.0, "LDA": 202.0}, {"member": "Ni2Si (δ phase), at 0.74", "note": "A cell changed its shape by 4%, which a film's surroundings might not allow.", "r²SCAN": 81.8, "PBEsol": 81.7, "LDA": 80.6}, {"member": "Ni3Si (L12), at 0.74", "note": "Its moments began parallel, and its electrons' spins never flip. Unaligned moments or spin–orbit coupling could raise the value. r²SCAN tends to overestimate metals' moments. The perfect crystal should give zero, but gives 46 µΩ·cm in PBEsol, 35 µΩ·cm in r²SCAN and 48 µΩ·cm in LDA, as the fit can take low transitions between a crystal's own bands for scattering. So the method may not resolve this value, which could be much too high. The perfect crystal has few or slow carriers, which so few k-points sample poorly, so with few or weak defects the value may be off severalfold.", "PBEsol": 128.0, "r²SCAN": 135.0, "LDA": 125.0}, {"member": "NiSi (MnP type), at 0.75", "note": "In the relaxation up to 13% of a cell's atoms on sites moved by over 0.6 Å, so the lattice has partly rebuilt itself, and the name says only how it began. A cell changed its shape by 10%, which a film's surroundings might not allow. A relaxation stopped early, with forces of up to 0.13 eV/Å and pressures of up to 0.7 GPa.", "r²SCAN": 109.0, "PBEsol": 104.0, "LDA": 102.0}, {"member": "NiSi2 (fluorite), at 0.74", "r²SCAN": 110.0, "PBEsol": 97.4, "LDA": 94.6}, {"member": "OsSi (CsCl type), at 0.75", "note": "Above about 300 µΩ·cm, localisation and the functionals' too small gaps matter, so the true value may be far higher. Spin–orbit coupling, which these values lack, raised the resistivity of a lone defect of their sort by 135% in our other runs. In the relaxation up to 11% of a cell's atoms on sites moved by over 0.6 Å, so the lattice has partly rebuilt itself, and the name says only how it began.", "PBEsol": 298.0, "r²SCAN": 336.0, "LDA": 287.0}, {"member": "Pd2Si (Fe2P type), at 0.76", "note": "In our other runs, in r²SCAN, this crystal distorted easily beside a defect, so part of the value may come from the host's own distortion. In the relaxation up to 30% of a cell's atoms on sites moved by over 0.6 Å, so the lattice has partly rebuilt itself, and the name says only how it began. A cell changed its shape by 8%, which a film's surroundings might not allow. A relaxation stopped early, with forces of up to 0.14 eV/Å and pressures of up to 0.2 GPa.", "r²SCAN": 136.0, "PBEsol": 137.0, "LDA": 136.0}, {"member": "PdSi (MnP type), at 0.75", "note": "A cell changed its shape by 5%, which a film's surroundings might not allow.", "r²SCAN": 149.0, "PBEsol": 143.0, "LDA": 142.0}, {"member": "Pt2Si (space group I4/mmm), at 0.75", "note": "Spin–orbit coupling, which these values lack, raised the resistivity of a lone defect of their sort by 32% in our other runs. Even the perfect crystal changed its shape by 4% as it relaxed, from the one that another functional gave, and so may no longer have the named structure. Pt2Si's cells with vacancies ended cubic, as did two of the three with Si on sites of Pt, and its other cells with defects didn't. We didn't test which shape is lower for each. With Si on sites of Pt, the two cubic cells' resistivity was 70% higher than the third's in PBEsol, though each has its own arrangement. In the relaxation up to 46% of a cell's atoms on sites moved by over 0.6 Å, so the lattice has partly rebuilt itself, and the name says only how it began. A cell changed its shape by 4%, which a film's surroundings might not allow.", "r²SCAN": 110.0, "PBEsol": 112.0, "LDA": 111.0}, {"member": "PtSi (MnP type), at 0.76", "note": "Even with no defects, the shaken crystal's atoms ended 0.10 Å (rms) from the sites that another functional gave, so the host is unstable, or its structure depends on the functional. Its own distortion is in these values and in the perfect crystal's. In our other runs, in r²SCAN, this crystal distorted throughout a point defect's cell, so part of the value may come from the host's own distortion. In the relaxation up to 12% of a cell's atoms on sites moved by over 0.6 Å, so the lattice has partly rebuilt itself, and the name says only how it began. A cell changed its shape by 4%, which a film's surroundings might not allow.", "r²SCAN": 213.0, "PBEsol": 204.0, "LDA": 202.0}, {"member": "Rh2Si (space group Pnma), at 0.74", "note": "The perfect crystal should give zero, but gives 20 µΩ·cm in r²SCAN, 21 µΩ·cm in PBEsol and 21 µΩ·cm in LDA, as the fit can take low transitions between a crystal's own bands for scattering, and a distorted host may truly scatter. But these cells' spectrum in PBEsol is flat on average up to 0.3 eV, and each method's value is within 10% of what its lowest 0.05 eV gives with no fit, so the fit probably doesn't err so here. Even with no defects, the shaken crystal's atoms ended 0.04 Å (rms) from the sites that another functional gave, so the host is unstable, or its structure depends on the functional. Its own distortion is in these values and in the perfect crystal's.", "r²SCAN": 147.0, "PBEsol": 145.0, "LDA": 144.0}, {"member": "RhSi (B20), at 0.75", "note": "Above about 300 µΩ·cm, localisation and the functionals' too small gaps matter, so the true value may be far higher. The perfect crystal should give zero, but gives 50 µΩ·cm in r²SCAN, 56 µΩ·cm in PBEsol and 54 µΩ·cm in LDA, as the fit can take low transitions between a crystal's own bands for scattering. But these cells' spectrum in PBEsol is flat on average up to 0.3 eV, and each method's value is within 10% of what its lowest 0.05 eV gives with no fit, so the fit probably doesn't err so here. The perfect crystal has few or slow carriers, which so few k-points sample poorly, so with few or weak defects the value may be off severalfold. In the relaxation up to 22% of a cell's atoms on sites moved by over 0.6 Å, so the lattice has partly rebuilt itself, and the name says only how it began. A relaxation stopped early, with forces of up to 0.14 eV/Å and pressures of up to 0.1 GPa.", "r²SCAN": 323.0, "PBEsol": 313.0, "LDA": 311.0}, {"member": "RhSi (MnP type), at 0.76", "note": "The perfect crystal should give zero, but gives 27 µΩ·cm in r²SCAN, 32 µΩ·cm in PBEsol and 32 µΩ·cm in LDA, as the fit can take low transitions between a crystal's own bands for scattering. But these cells' spectrum in PBEsol is flat on average up to 0.3 eV, and each method's value is within 10% of what its lowest 0.05 eV gives with no fit, so the fit probably doesn't err so here. The perfect crystal has few or slow carriers, which so few k-points sample poorly, so with few or weak defects the value may be off severalfold. In the relaxation up to 22% of a cell's atoms on sites moved by over 0.6 Å, so the lattice has partly rebuilt itself, and the name says only how it began. A cell changed its shape by 7%, which a film's surroundings might not allow.", "r²SCAN": 287.0, "PBEsol": 273.0, "LDA": 270.0}, {"member": "Ru2Si (space group Pnma), at 0.74", "r²SCAN": 185.0, "PBEsol": 175.0, "LDA": 173.0}, {"member": "RuSi (CsCl type), at 0.75", "note": "Above about 300 µΩ·cm, localisation and the functionals' too small gaps matter, so the true value may be far higher. In the relaxation up to 13% of a cell's atoms on sites moved by over 0.6 Å, so the lattice has partly rebuilt itself, and the name says only how it began. A cell changed its shape by 4%, which a film's surroundings might not allow. A relaxation stopped early, with forces of up to 0.22 eV/Å and pressures of up to 0.2 GPa.", "r²SCAN": 304.0, "PBEsol": 277.0, "LDA": 270.0}, {"member": "ScSi (CrB type), at 0.75", "note": "In the relaxation up to 19% of a cell's atoms on sites moved by over 0.6 Å, so the lattice has partly rebuilt itself, and the name says only how it began. A cell changed its shape by 5%, which a film's surroundings might not allow. A relaxation stopped early, with forces of up to 0.20 eV/Å and pressures of up to 0.1 GPa.", "r²SCAN": 202.0, "PBEsol": 193.0, "LDA": 194.0}, {"member": "Ta2Si (CuAl2 type), at 0.74", "note": "The perfect crystal should give zero, but gives 15 µΩ·cm in PBEsol and 15 µΩ·cm in LDA, as the fit can take low transitions between a crystal's own bands for scattering. But these cells' spectrum in PBEsol is flat on average up to 0.3 eV, and each method's value is within 10% of what its lowest 0.05 eV gives with no fit, so the fit probably doesn't err so here. Spin–orbit coupling, which these values lack, raised the resistivity of a lone defect of their sort by 58% in our other runs.", "r²SCAN": 158.0, "PBEsol": 151.0, "LDA": 148.0}, {"member": "TaSi2 (C40), at 0.76", "r²SCAN": 187.0, "PBEsol": 179.0, "LDA": 179.0}, {"member": "Ti5Si3 (Mn5Si3 type), at 0.76", "note": "The perfect crystal should give zero, but gives 25 µΩ·cm in r²SCAN, 30 µΩ·cm in PBEsol and 31 µΩ·cm in LDA, as the fit can take low transitions between a crystal's own bands for scattering. But these cells' spectrum in PBEsol is flat on average up to 0.3 eV, and each method's value is within 10% of what its lowest 0.05 eV gives with no fit, so the fit probably doesn't err so here. The perfect crystal has few or slow carriers, which so few k-points sample poorly, so with few or weak defects the value may be off severalfold.", "r²SCAN": 203.0, "PBEsol": 193.0, "LDA": 191.0}, {"member": "TiSi (FeB type), at 0.75", "note": "Its moments began parallel, and its electrons' spins never flip. Unaligned moments or spin–orbit coupling could raise the value. r²SCAN tends to overestimate metals' moments. The perfect crystal should give zero, but gives 36 µΩ·cm in PBEsol, 36 µΩ·cm in r²SCAN and 36 µΩ·cm in LDA, as the fit can take low transitions between a crystal's own bands for scattering. But these cells' spectrum in PBEsol is flat on average up to 0.3 eV, and each method's value is within 10% of what its lowest 0.05 eV gives with no fit, so the fit probably doesn't err so here. The perfect crystal has few or slow carriers, which so few k-points sample poorly, so with few or weak defects the value may be off severalfold. In the relaxation up to 18% of a cell's atoms on sites moved by over 0.6 Å, so the lattice has partly rebuilt itself, and the name says only how it began. A cell changed its shape by 4%, which a film's surroundings might not allow.", "PBEsol": 185.0, "r²SCAN": 192.0, "LDA": 185.0}, {"member": "TiSi2 (C49), at 0.75", "r²SCAN": 176.0, "PBEsol": 172.0, "LDA": 174.0}, {"member": "TiSi2 (C54), at 0.74", "r²SCAN": 155.0, "PBEsol": 154.0, "LDA": 156.0}, {"member": "V3Si (A15), at 0.75", "note": "The perfect crystal should give zero, but gives 12 µΩ·cm in r²SCAN, 15 µΩ·cm in PBEsol and 15 µΩ·cm in LDA, as the fit can take low transitions between a crystal's own bands for scattering. This value may be too high by about as much. These cells have no spin, though r²SCAN gives their host or guest moments in some of our other runs. So r²SCAN's value may not be for its own lowest state. In our other runs this crystal has imaginary harmonic phonons in PBEsol, though those hadn't converged with their meshes, and the perfect supercell's atoms moved little here. ", "r²SCAN": 112.0, "PBEsol": 107.0, "LDA": 106.0}, {"member": "VSi2 (C40), at 0.76", "note": "Its moments began parallel, and its electrons' spins never flip. Unaligned moments or spin–orbit coupling could raise the value. r²SCAN tends to overestimate metals' moments. The perfect crystal should give zero, but gives 19 µΩ·cm in PBEsol and 19 µΩ·cm in LDA, as the fit can take low transitions between a crystal's own bands for scattering. But these cells' spectrum in PBEsol is flat on average up to 0.3 eV, and each method's value is within 10% of what its lowest 0.05 eV gives with no fit, so the fit probably doesn't err so here. The perfect crystal has few or slow carriers, which so few k-points sample poorly, so with few or weak defects the value may be off severalfold.", "PBEsol": 205.0, "r²SCAN": 215.0, "LDA": 206.0}, {"member": "W5Si3 (W5Si3 type), at 0.76", "note": "The perfect crystal should give zero, but gives 14 µΩ·cm in r²SCAN, 14 µΩ·cm in PBEsol and 14 µΩ·cm in LDA, as the fit can take low transitions between a crystal's own bands for scattering. But these cells' spectrum in PBEsol is flat on average up to 0.3 eV, and each method's value is within 10% of what its lowest 0.05 eV gives with no fit, so the fit probably doesn't err so here. Spin–orbit coupling, which these values lack, raised the resistivity of a lone defect of their sort by 32% in our other runs.", "r²SCAN": 152.0, "PBEsol": 147.0, "LDA": 146.0}, {"member": "WSi2 (C11b), at 0.76", "note": "Above about 300 µΩ·cm, localisation and the functionals' too small gaps matter, so the true value may be far higher. The perfect crystal has few or slow carriers, which so few k-points sample poorly, so with few or weak defects the value may be off severalfold. Spin–orbit coupling, which these values lack, raised the resistivity of a lone defect of their sort by 29% in our other runs.", "r²SCAN": 325.0, "PBEsol": 300.0, "LDA": 297.0}, {"member": "YSi (CrB type), at 0.75", "note": "In the relaxation up to 24% of a cell's atoms on sites moved by over 0.6 Å, so the lattice has partly rebuilt itself, and the name says only how it began. A cell changed its shape by 3%, which a film's surroundings might not allow.", "r²SCAN": 235.0, "PBEsol": 218.0, "LDA": 218.0}, {"member": "Zr2Si (CuAl2 type), at 0.74", "r²SCAN": 188.0, "PBEsol": 177.0, "LDA": 175.0}, {"member": "ZrSi (CrB type), at 0.75", "note": "In the relaxation up to 16% of a cell's atoms on sites moved by over 0.6 Å, so the lattice has partly rebuilt itself, and the name says only how it began. A cell changed its shape by 4%, which a film's surroundings might not allow.", "r²SCAN": 184.0, "PBEsol": 178.0, "LDA": 178.0}, {"member": "ZrSi2 (C49), at 0.76", "note": "In the relaxation up to 15% of a cell's atoms on sites moved by over 0.6 Å, so the lattice has partly rebuilt itself, and the name says only how it began.", "r²SCAN": 202.0, "PBEsol": 195.0, "LDA": 196.0}], "agreement": {"margin": 2.0, "all methods": {"on_each_member's_sign": {"agree": 46, "disagree": 0}, "on_each_pair's_order": {"agree": 981, "disagree": 12, "too_close_to_tell": 42}}, "PBEsol against r²SCAN": {"on_each_member's_sign": {"agree": 46, "disagree": 0}, "on_each_pair's_order": {"agree": 986, "disagree": 8, "too_close_to_tell": 41}, "mean_difference": -18.6, "mean_absolute_difference_as_percent_of_the_mean_size": 8.7, "mean_absolute_difference_in_changes_between_members_as_percent_of_their_mean_size": 20.7}, "LDA against r²SCAN": {"on_each_member's_sign": {"agree": 46, "disagree": 0}, "on_each_pair's_order": {"agree": 981, "disagree": 10, "too_close_to_tell": 44}, "mean_difference": -20.1, "mean_absolute_difference_as_percent_of_the_mean_size": 9.3, "mean_absolute_difference_in_changes_between_members_as_percent_of_their_mean_size": 22.0}}}]}